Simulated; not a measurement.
{"formula": "Tl3BiSb2Te6", "space_group": "C2/m", "property": "refractive index and optical absorption", "method": {"name": "r²SCAN+rVV10 by independent particles, moved to HSE06's gap, without excitons, local fields, phonons or spin–orbit coupling", "program": "dft", "known_error": "In our test on PbTe, whose gap spin–orbit coupling nearly closes, this method falsely made it a solar cell of 28% efficiency."}, "notes": ["The remaining notes are on the crystal's structure and ground state.", "The ground state's two gaps alone don't show whether spin–orbit coupling has inverted the bands.", "Without spin–orbit coupling, the gap in r²SCAN+rVV10 of a compound of Pb, Bi or Po can be far wider than the real one, as it is in PbTe and Bi₂Te₃.", "With spin–orbit coupling a gap in r²SCAN+rVV10 is usually too narrow, unless the bands are inverted, so it needn't be nearer the real one than the gap without."], "caution": "Some of these results are doubtful; see the notes after them.", "values": {"refractive_index_at_long_wavelengths": 5.23, "electronic_permittivity": 27.4, "refractive_index_at_589_nm": 6.72, "refractive_index_at_589_nm_by_polarisation": {"at 29° from c": 6.57, "at 47° from a": 6.81, "along b": 6.78}, "birefringence_at_long_wavelengths": 0.063, "birefringence_at_589_nm": 0.234, "abbe_number": null, "onset_of_direct_absorption_at_1_per_μm_eV": 0.86, "onset_above_band_gap_eV": 0.45, "onset_of_direct_absorption_at_10_per_μm_eV": 1.27, "direct_absorption_at_589_nm_per_μm": 120, "efficiency_of_an_ideal_solar_cell_0.5_μm_thick_by_direct_absorption_percent": 8.1}, "structure": {"cell": {"a": 7.736, "b": 13.395, "c": 8.231, "beta": 108.23}, "sites": [["Tl", "2a", 0, 0, 0], ["Tl", "4g", 0, 0.3366, 0], ["Bi", "2d", 0, 0.5, 0.5], ["Sb", "4h", 0, 0.1671, 0.5], ["Te", "4i", 0.2342, 0, 0.7206], ["Te", "8j", 0.244, 0.3305, 0.7233]], "relaxed_in": "r²SCAN+rVV10", "starting_structure": "a calculated one from the Alexandria database"}, "ground_state": {"method": "r²SCAN+rVV10", "program": "dft", "energy_above_hull_meV_per_atom": 1, "magnetic_order": "none"}, "notes_on_the_results": {"notes": ["Spin–orbit coupling takes much of HSE06's gap, so this spectrum, which lacks it, may be far from the real one.", "Every transition is moved up by 0.12 eV, which makes the least direct gap 0.40 eV, as in HSE06. That is also its band gap.", "The transition across r²SCAN+rVV10's least direct gap, at Γ, is weak: its Kane energy 2|p|²/m is 0.85 eV, as a mean over polarisations. The first transition at that point whose mean Kane energy is 1 eV or more lies 0.62 eV higher.", "Direct absorption that is under 1 per μm, but can still matter in a thick piece, begins at the least direct gap of 0.40 eV.", "The polarisations' onsets lie close together: their spread, from where one reaches 1 per μm to where all do, is 0.04 eV.", "Up to 7 eV, the mean ε₂, smoothed by 0.1 eV, has peaks of 66 at 2.1 eV and 3.2 at 5.9 eV.", "Light of 589 nm lies above the direct gap, so the index there is the real part of a complex one, which we haven't tested and which can change fast with the wavelength. The mean index doesn't rise from 656 nm to 486, where it is 7.45 and 3.54, so it has no Abbe number.", "Sunlight (AM1.5G) offers 66.9 mA/cm² above the band gap of 0.40 eV, of which a film 500 nm thick on a mirror, with no reflection at its front, absorbs 56.9. With only the radiative loss of a perfect absorber with that gap, a film's efficiency would be 8.1%.", "If p, d or f levels of Tl, Bi, Sb and Te form a band edge, spin–orbit coupling mixes them, which can brighten a weak or forbidden transition, though not one that parity forbids.", "Spin–orbit coupling, which is left out, narrows the least direct gap by 0.24 eV, and may move the onsets by as much. A solar cell's efficiency could be far from this one.", "Spin–orbit coupling may invert these bands, which would make this spectrum's edge false.", "The onsets share the error of HSE06's gap. In our tests on 27 semiconductors to which it gave under 1 eV, HSE06 missed the measured gap by 0.2 eV on average."]}, "run_times": {"this_property": ["HSE06 single point with band energies, 2 runs (12 atoms, 36 k-points): 19 s (bands at 5 k-points) and 37 s (bands at 3 k-points) on 16 vCPUs.", "r²SCAN+rVV10 single point with independent-particle optics (12 atoms, 100 k-points, 160 bands, k·p interpolation between the k-points): 66 s on 16 vCPUs (Intel Xeon).", "r²SCAN+rVV10 single point with independent-particle optics (12 atoms, 100 k-points, 1 k-point for the optics, 17 empty bands): 11 s on 16 vCPUs (AMD EPYC).", "Together these used 35 vCPU-minutes."]}}